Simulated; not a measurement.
{"formula": "Hf3SnO8", "space_group": "P2", "property": "point defect", "of": {"defect": "Al on Sn's site"}, "method": {"name": "r²SCAN supercell at one k-point, searched from several starting structures in PBEsol, relaxed in VASP, given its energies by single points in our DFT code, corrected for its size, and set against HSE06's band edges", "program": "VASP 6.6.1 for the supercells' structures, with our DFT code for their energies, our DFT code for the band edges and the permittivity, and pydefect 0.10.1 for the correction", "known_error": "Twenty-four acceptors' levels were 0.26 eV from measured ones on average, and mostly too deep, and localised holes were up to 0.8 eV too deep; formation energies were 0.5 eV off for Schottky and Frenkel pairs, nearly all in halides, and a like calculation of neutral oxygen vacancies was 0.8 eV off. All those tests but the oxygen vacancies' had VASP's energies for the supercells, and not our DFT code's. The cells weren't relaxed again in our DFT code, which would usually change the energies only slightly. A capture's relaxation and emission peak are more sensitive to that."}, "notes": ["Charges from +3 to −1 were calculated, in a supercell of 96 atoms whose images lie 11.3 Å apart. There, at one mean-value k-point, away from Γ, VASP relaxed 15 defect structures with PBEsol, and then, with r²SCAN, the best at each charge that the defect held. A relaxation stops, often at its first step in the second functional, once it is predicted to gain under 4 meV more in the first or 8 meV in the second, and that gain is counted. One that runs out of steps may have up to 50 meV left. The size correction (after Kumagai and Oba) uses a static permittivity of 17 to 21 by axis.", "The remaining notes are on the crystal's structure and ground state.", "The gap in r²SCAN is typically 20 to 30% too narrow, by our tests."], "caution": "Some of these results are doubtful; see the notes after them.", "values": {"host_band_gap_eV": 5.51, "stable_charges": null, "transition_levels": [{"charges": "+2/+1", "above_valence_band_eV": null, "below_conduction_band_eV": null}, {"charges": "+1/0", "above_valence_band_eV": null, "below_conduction_band_eV": null}, {"charges": "0/-1", "above_valence_band_eV": 1.46, "below_conduction_band_eV": 4.05, "kind": "hole localised at the defect"}], "formation_energy_with_fermi_level_at_valence_band_top_eV": {"+2": null, "+1": null, "0": 2.06, "-1": 3.52}, "formation_energy_with_fermi_level_in_mid_gap_eV": 0.76, "growth_for_these_energies": {"favours_the_defect": "most", "chemical_potentials_from_elements_at_0_K_eV": {"Al": -6.62, "Sn": -3.41}, "in_equilibrium_with": ["the phases into which the crystal would decompose, in its place", "O₂ gas at 1000 K and 1 bar", "solid SnO₂ from the Materials Project", "solid Al₂O₃ from the Materials Project"]}, "unpaired_electrons": {"+2": null, "+1": 0, "0": 1, "-1": 0}, "capture_of_a_carrier": {"charge_before": 0, "captures": "electron", "zero_phonon_line_eV": 4.05, "relaxation_energy_eV": 1.44, "mean_phonon_energy_meV": 51, "huang_rhys_factor": 28.4, "classical_barrier_to_nonradiative_capture_eV": 1.18, "emission_peak_if_radiative_eV": 2.61, "emission_width_at_300_K_eV": 0.73}}, "structure": {"cell": {"a": 4.882, "b": 5.728, "c": 5.217, "beta": 90.51}, "sites": [["Hf", "1a", 0, 0, 0], ["Hf", "1b", 0, 0.6424, 0.5], ["Hf", "1c", 0.5, 0.4998, 0], ["Sn", "1d", 0.5, 0.1474, 0.5], ["O", "2e", 0.2208, 0.7115, 0.83], ["O", "2e", 0.231, 0.9239, 0.329], ["O", "2e", 0.2729, 0.4225, 0.3251], ["O", "2e", 0.2752, 0.2105, 0.8249]], "relaxed_in": "r²SCAN", "starting_structure": "a calculated one from the Materials Project"}, "ground_state": {"method": "r²SCAN", "program": "our DFT code", "energy_above_hull_meV_per_atom": 34, "magnetic_order": "none"}, "notes_on_the_results": {"notes": ["Aligned by the mean electrostatic potential, HSE06's valence-band top lies 0.75 eV below r²SCAN's, and its conduction-band bottom 0.34 eV above r²SCAN's, whose gap is 4.41 eV with the supercell's settings. These values leave out spin–orbit coupling, which hardly changes the ground state's gap. Unless it is said below, a deep level stays put while those edges move, so its depth changes by that edge's shift.", "The formation energies and levels are from single points in our DFT code with r²SCAN, at the same k-point, on the structures that VASP relaxed: the perfect cell's and the defect's at charges of +3, +2, +1, 0 and −1, and also as the trapped hole distorts it. The elements' energies are our DFT code's too, as the chemical potentials are. The structures, the spins, the orbitals that decide which states count and the relaxation that follows a capture are VASP's. So are r²SCAN's own gap and band edges above, and the energy by which the perfect crystal traps a carrier, which therefore compares only roughly with the energies here.", "At the level (0/−1) the hole is localised on a single O (one with 1 Al and 2 Hf neighbours). Its energy is taken from the orbital that it empties, in the distorted cell with that orbital filled, since r²SCAN would spread it out, and moves with the valence-band top from r²SCAN to HSE06.", "At a charge of −1, it has 6 O at 1.95 to 2.04 Å, where Sn had 6 O at 2.03 to 2.13 Å. At a charge of +2, with one unpaired electron and 74% of the atoms' spin on two O, it has 5 O at 1.77 to 2.01 Å, where Sn had 6 O at 2.03 to 2.13 Å (of which 1 O is now 2.45 Å away), and lies 0.5 Å off the site, and one O atom has moved 1.4 Å off its site, and two O have formed a bond of 1.45 Å. At a charge of 0 the defect has the localised hole. 81% of its orbital is on one O. The O's bond to Al, of 1.96 Å, lengthens by 0.05 Å, and its 2 bonds to Hf, of 2.07 to 2.14 Å, lengthen by 0.22 Å.", "These energies put the crystal 34 meV per atom above its competing phases of other formulas, so it is taken as level with them, which narrows the chemical potentials' range or fixes them.", "At a charge of 0 the defect can capture an electron from the conduction-band bottom, which frees 4.05 eV. The atoms then move, by 3.6 amu^½ Å in mass-weighted distance, and give 1.44 eV to phonons, so the emission peaks at 2.61 eV. Of that relaxation, 0.34 eV is the correction for the cell's size, mostly for the ions' polarisation beyond it. The motion and its forces are only those within the cell. By the forces that set off that motion, the phonons' mean energy is 51 meV, and so the Huang–Rhys factor is 28. That makes the band 0.64 eV wide at half its height in the cold, and 0.73 eV at 300 K. The two states' parabolas cross 1.2 eV up, which is the classical barrier to capture without light. Any error in HSE06's gap passes into these energies. Stiff modes rule the phonons' mean energy, so the Huang–Rhys factor is a lower bound. The electron is taken from its band's edge, though by this method it first traps itself in this crystal, by 0.54 eV, which would lower the zero-phonon line by as much. In our tests in GaN, this method's emission peaks were 0.15 to 0.9 eV too low.", "The closed shell at a charge of +1 came out unstable beside a stable open one, from whose structure it wasn't started. So a lower form or spin of it may have been missed, and its energy and levels aren't settled. By this method a hole also traps itself in the perfect crystal, by 0.74 eV, so no more than the rest of its depth binds it to the defect.", "These numbers aren't settled, and are only for information. With the Fermi level at the valence-band top, the formation energy came out at 1.50 eV at a charge of +1.", "O₂ is taken as no richer than at 1000 K and 1 bar, and all else is at 0 K. With the Fermi level less than 1.99 eV below the conduction-band bottom its energy is below zero, so it would form until it had pushed the Fermi level back.", "Its structure at a charge of +1 isn't described here, and may differ by bonds that are broken or made. Only the nearest neighbours are listed, so longer bonds may be left out. HSE06 often makes so wide a gap too narrow, by a few tenths of an eV or, in the widest, by over 2 eV, so levels may lie further from one edge or both than is given, and one just inside the true gap may be missed. The edges' error also passes into the formation energies of charged states, and of those with a shallow or localised carrier.", "With two or more holes, this defect may have a lower structure than the search found, since two O atoms can then bond, and not every pair was tried. So the values that this is likeliest to change aren't given, and the others are for the structures that were found."]}, "run_times": {"this_property": ["Our DFT code, r²SCAN single point, 8 runs: from 16 s (12 atoms, 72 k-points) to 2.2 min (96 atoms, 1 k-point) on 4 vCPUs (Intel Xeon), summing to 7.6 min.", "Our DFT code, HSE06 single point with band energies (12 atoms, 36 k-points, bands at 2 k-points): 48 s on 16 vCPUs (AMD EPYC).", "Our DFT code, r²SCAN single point with band energies, 2 runs (12 atoms, 128 k-points): 18 s (bands at 4 k-points) and 37 s (bands at 18 k-points) on 4 vCPUs (Intel Xeon).", "Our DFT code, r²SCAN DFPT Γ-point phonons, permittivity and Born charges with their ground state (12 atoms, 72 k-points, further k-points of its own for the field's response): 28 s on 16 vCPUs (AMD EPYC).", "pydefect, finite-size charge corrections, 25 runs: 2 to 4 s each on 4 vCPUs, summing to 54 s.", "Its runs, timed or not, include those on the perfect crystal, and any on an element, but not those behind its hull of competing phases."]}}